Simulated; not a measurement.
{"formula": "ScRh3As2", "space_group": "C2/m", "property": "orbital make-up of the electronic states", "method": {"name": "r²SCAN, with Löwdin's projections of the states", "program": "our DFT code", "known_error": "In our tests on 61 crystals, our DFT code and VASP agreed within 0.05 eV on a centre and 1 point on a share nine times in ten, but another choice of orbitals often changes a share by 10 to 60% of itself, and typically moves a centre by 0.1 eV, or by 0.3 for an early metal's d and 0.7 for a metal's p."}, "notes": ["Our DFT code projects the states on free atoms' orbitals, made orthogonal by Löwdin's method, and our own script averages over energy, so counts and shares are approximate.", "A shell's centre is the mean energy of the middle 80% of its filled states, over all its element's atoms, and its marks are the means around their 10% and 90% points. Its count includes its share of the bonds, so a formally empty shell has one too.", "Energies are from the Fermi level, and states are counted down to −12 eV, or −17 for Sc 3d, As 4s and As 4p. A shell may have gaps between its marks, so its centre is a mean and needn't be a level. Weight in a distant band can pull a mark far out, and the centre too.", "Densities of states are of both spins, and are converged to about 5%, except beside narrow peaks and in dips. Those at the Fermi level are averaged over about 0.1 eV, so beside a steep edge they take in its tail.", "The rest of the states lies in shells that aren't named, such as most elements' outer s, or in no orbital, as between the atoms. Most metals' empty p shells aren't projected on, so their neighbours' counts and shares take in part of that weight.", "The d shell of Sc is wide enough to take in part of the neighbours' states, so its weight in the filled states and at the Fermi level can be too high."], "values": {"filled_shells": {"Sc 3d": {"electrons_per_atom": 1.8, "centre_eV": -2.42, "lower_mark_eV": -6.7, "upper_mark_eV": -0.4}, "Rh 4d": {"electrons_per_atom": 8.2, "centre_eV": -2.94, "lower_mark_eV": -5.5, "upper_mark_eV": -1.1}, "As 4s": {"electrons_per_atom": 1.5, "centre_eV": -12.53, "lower_mark_eV": -13.4, "upper_mark_eV": -7.9}, "As 4p": {"electrons_per_atom": 3.5, "centre_eV": -4.94, "lower_mark_eV": -6.8, "upper_mark_eV": -1.5}}, "states_at_the_fermi_level_per_eV_per_atom": 0.32, "mean_states_per_eV_per_atom_in_ranges_from_the_fermi_level": {"−1.5 to 0 eV": 0.67, "−0.3 to 0 eV": 0.4, "0 to 0.3 eV": 0.4, "0 to 1.5 eV": 0.52}, "shares_at_the_fermi_level_percent": {"Rh 4d": 57, "Sc 3d": 18, "As 4p": 17, "As 4s": 2, "the rest": 6}, "states_at_the_fermi_level_per_eV_per_atom_of_its_element": {"Sc 3d": 0.35, "Rh 4d": 0.36, "As 4s": 0.019, "As 4p": 0.16}}, "structure": {"cell": {"a": 16.289, "b": 3.883, "c": 9.57, "beta": 107.81}, "sites": [["Sc", "2a", 0, 0, 0], ["Sc", "4i", 0.1494, 0, 0.6901], ["Rh", "2d", 0, 0.5, 0.5], ["Rh", "4i", 0.0368, 0, 0.3202], ["Rh", "4i", 0.2181, 0, 0.3907], ["Rh", "4i", 0.3175, 0, 0.0477], ["Rh", "4i", 0.3862, 0, 0.8081], ["As", "4i", 0.1924, 0, 0.1281], ["As", "4i", 0.362, 0, 0.5427], ["As", "4i", 0.4554, 0, 0.2162]], "relaxed_in": "r²SCAN", "starting_structure": "a calculated one from the Alexandria database"}, "ground_state": {"method": "r²SCAN", "program": "our DFT code", "energy_above_hull_meV_per_atom": 55, "magnetic_order": "none"}, "notes_on_the_results": {"notes": ["Within 1.5 eV of the Fermi level the density of states, per eV and atom and averaged over about 0.1 eV, is highest (1.41) at the lower end of that range. Within 1.5 eV of the Fermi level it is lowest (0.30) at +0.05 eV."]}, "run_times": {"this_property": ["Our DFT code, r²SCAN single point with density of states (18 atoms, 400 k-points, 2,312-point k-mesh for the density of states): 5.2 min on 16 vCPUs (Intel Xeon)."]}}